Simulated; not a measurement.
{"film": "amorphous In–Ga–Zn oxide (In:Ga:Zn = 5:1:6)", "defect": "two H in an oxygen vacancy", "method": "Plane-wave PAW DFT in VASP 6.6.1, with the potentials In_d, Ga_d_GW, Zn, O and H, at 450 eV, in a periodic amorphous cell of about 72 metal atoms, made self-consistent at the one k-point (¼, ¼, ¼). Each run begins with a rough one in PBEsol, which in a charged cell gives a BRMIX warning, as it starts from neutral atoms. Every run is a single point at a structure that r²SCAN relaxed in our DFT code, in a cell that a learned potential had quenched. A defect's structure is a minimum from a search about one site. It needn't be the lowest there, nor its charge the stable one. The cell has one defect for about 100 O, and a uniform background cancels any charge. Its O are matched to the perfect film's by the least movement, which also names any vacant site, and a distance from the defect is from the nearest of that site and its H. r²SCAN and LAK are meta-GGAs, and HSE06 is a screened hybrid. A quadrupole coupling, as NMR sees it, is C_Q = eQV_zz/h, where V_zz is the largest principal value in size of the electric field gradient at the nucleus, with the atoms at rest and no spin. η is that tensor's asymmetry, from 0 to 1, and near 1 the sign of C_Q means little. Q is 2.85783 for ²H, −25.58 for ¹⁷O, 772 for ¹¹⁵In, 107 for ⁷¹Ga and 122 for ⁶⁷Zn, in mb (Pyykkö, Mol. Phys. 116, 1328, 2018), the last good to 8%. The cores are frozen, so their polarisation is left out. The atoms described are any H, any hydroxyl's O, the nearest metal to any H on metal and, where electrons are trapped, the nearby metal or pair of metals whose spheres gain most s electrons in r²SCAN. Beside an H, those must also match the metals that hold the electrons in our DFT code. If that leaves no O or no metal, the most changed one is added, which is that within 4 Å whose 1s level the defect moves most, up or down. In, Ga and Zn count as bonded to O within 2.65, 2.35 and 2.5 Å, and to H within 2.45, 2.2 and 2.25, and H to O within 1.3. Sites with no such form, which can be most of them, give no value. Two sites that lead to one form count once, and a quantity is over those that have it in all its methods.", "film's_making": "The film is modelled by 7 cubic, periodic and stoichiometric cells of 162 atoms, with no surface and no hydrogen of their own. A learned potential cooled each from a melt, at 10 K/ps from 1,900 to 700 K, at no pressure. 1 more of this film's cells was dropped for beginning to crystallise. r²SCAN relaxed the cells to zero pressure, though a cube keeps a shear stress of about 1 GPa, and aged them: it put a vacancy (neutral, and +2) or a proton at each O, or a hydride beside each metal atom, relaxed, undid that and relaxed again, and kept any form that was over 0.04 eV lower with no O–O or metal–metal bond. A wider search can still find lower ones. A sputtered or ALD film isn't made so, and its structure may differ.", "known_errors": "Against PySCF's r²SCAN with all electrons in 11 small molecules, the gradients at In, Ga and Zn were on average 10 to 12% too small with the usual potentials, and 2 to 4% with semicore ones, which free the next s and p shells. With either they were about 4% too small at O, and 3% too large at H. In four cells of amorphous InGaZnO₄, semicore potentials raised In's by 10%, Ga's by 9% and Zn's by 4%. No value here is corrected for that. In five defects' cells with the usual potentials, a cutoff of 600 eV or four k-points moved an element's in r²SCAN by under 1% on average. No larger cell was tried, and no second code has repeated a film.", "lab_check": "Against seven measured couplings of Zn, Ga and O in crystalline oxides and hydroxides, r²SCAN's median miss was 20%, which misses our bar of 15%, LAK's 20% and HSE06's 18%. r²SCAN's were 20 to 26% too small at three Ga, 43% at the one Zn, and up to 17% too large at three O. With semicore potentials, which we tried afterwards, its median miss was 18%. We found none at In or H, or in a film.", "summary_of": "Quadrupole couplings", "density_g/cm³": 6.14, "cells": 7, "the size of ²H's C_Q at a hydroxyl's H at charge +2, in MHz": {"values": 7, "how_many_of_those_are_of_a_form_that": {"leaves a lasting rearrangement of the film": 1}, "mean": {"r²SCAN": 0.2, "LAK": 0.198, "HSE06": 0.201}, "standard_deviation": {"r²SCAN": 0.063, "LAK": 0.066, "HSE06": 0.064}, "least": {"r²SCAN": 0.113, "LAK": 0.106, "HSE06": 0.112}, "most": {"r²SCAN": 0.283, "LAK": 0.283, "HSE06": 0.285}}, "the size of ²H's C_Q at an H on metal at charge +2, in MHz": {"values": 7, "how_many_of_those_are_of_a_form_that": {"leaves a lasting rearrangement of the film": 1}, "mean": {"r²SCAN": 0.062, "LAK": 0.064, "HSE06": 0.064}, "standard_deviation": {"r²SCAN": 0.014, "LAK": 0.015, "HSE06": 0.015}, "least": {"r²SCAN": 0.04, "LAK": 0.041, "HSE06": 0.042}, "most": {"r²SCAN": 0.085, "LAK": 0.088, "HSE06": 0.088}}, "the size of ²H's C_Q at an H on metal at charge 0, in MHz": {"values": 12, "how_many_of_those_are_of_a_form_that": {"leaves a lasting rearrangement of the film": 6}, "mean": {"r²SCAN": 0.058, "LAK": 0.06, "HSE06": 0.06}, "standard_deviation": {"r²SCAN": 0.017, "LAK": 0.018, "HSE06": 0.018}, "least": {"r²SCAN": 0.037, "LAK": 0.038, "HSE06": 0.041}, "most": {"r²SCAN": 0.084}}, "the size of ¹¹⁵In's C_Q at the nearest metal to an H on metal at charge 0, in MHz": {"values": 4, "how_many_of_those_are_of_a_form_that": {"leaves a lasting rearrangement of the film": 3}, "mean": {"r²SCAN": 208, "LAK": 206, "HSE06": 218}, "standard_deviation": {"r²SCAN": 88, "LAK": 87, "HSE06": 90}, "least": {"r²SCAN": 145, "LAK": 143, "HSE06": 156}, "most": {"r²SCAN": 339, "LAK": 334, "HSE06": 351}}, "the size of ¹⁷O's C_Q at a hydroxyl's O at charge +2, in MHz": {"values": 7, "how_many_of_those_are_of_a_form_that": {"leaves a lasting rearrangement of the film": 1}, "mean": {"r²SCAN": 4.43, "LAK": 4.73, "HSE06": 4.44}, "standard_deviation": {"r²SCAN": 1.39, "LAK": 1.38, "HSE06": 1.39}, "least": {"r²SCAN": 2.7, "LAK": 3.04, "HSE06": 2.72}, "most": {"r²SCAN": 6.27, "LAK": 6.65, "HSE06": 6.26}}, "the size of ¹⁷O's C_Q at the most changed O within 4 Å at charge 0, in MHz": {"values": 6, "how_many_of_those_are_of_a_form_that": {"leaves a lasting rearrangement of the film": 3}, "mean": {"r²SCAN": 2.31, "LAK": 2.2, "HSE06": 2.4}, "standard_deviation": {"r²SCAN": 0.54, "LAK": 0.51, "HSE06": 0.61}, "most": {"r²SCAN": 3.11, "LAK": 2.98, "HSE06": 3.27}}, "the size of ⁶⁷Zn's C_Q at the nearest metal to an H on metal at charge 0, in MHz": {"values": 6, "how_many_of_those_are_of_a_form_that": {"leaves a lasting rearrangement of the film": 2}, "mean": {"r²SCAN": 18.2, "LAK": 18.6, "HSE06": 18.7}, "standard_deviation": {"r²SCAN": 9.5, "LAK": 9.7, "HSE06": 9.6}, "least": {"r²SCAN": 5.2, "LAK": 5.5, "HSE06": 5.6}, "most": {"r²SCAN": 33.1, "LAK": 33.9, "HSE06": 33.7}, "mean_by_the_atom's_neighbours,_or_for_a_hydroxyl's_H_by_its_O's": {"3 O and 1 H (3 values)": {"r²SCAN": 20.6, "LAK": 21.0, "HSE06": 21.0}, "4 O and 1 H (3 values)": {"r²SCAN": 15.7, "LAK": 16.2, "HSE06": 16.3}}}}